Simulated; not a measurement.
{"formula": "Zr4NS5", "space_group": "C2/m", "property": "plasma frequency and Fermi velocity", "method": {"name": "r²SCAN", "program": "The DFT code and BoltzTraP2 26.3.1", "known_error": "In our tests on 28 metals, its plasma frequencies missed the measured ones by 13% in the median and were mostly too high, most of all in the magnets Fe and FeSn, at 1.7 and 2.6 times the measured."}, "notes": ["BoltzTraP2 interpolated the bands from 15806 irreducible k-points. The sums over the Fermi surface are at 300 K, without spin–orbit coupling. The plasma frequency is Drude's, unscreened. All electrons are taken to have one mean free path λ, which isn't calculated. Correlations that make electrons heavier are left out."], "structure": {"cell": {"a": 15.604, "b": 3.537, "c": 7.102, "beta": 102.8}, "sites": [["Zr", "4i", 0.1511, 0, 0.0789], ["Zr", "4i", 0.4992, 0, 0.2255], ["N", "2a", 0, 0, 0], ["S", "2c", 0, 0, 0.5], ["S", "4i", 0.3298, 0, 0.1734], ["S", "4i", 0.3358, 0, 0.6647]], "relaxed_in": "r²SCAN", "starting_structure": "a calculated one from the Alexandria database"}, "values": {"plasma_frequency_eV": 2.5, "rms_fermi_velocity_1e5_m_per_s": 4.18, "resistivity_times_mean_free_path_1e-16_ohm_m2": 34.9, "lowest_plasma_frequency_eV": 1.28, "highest_plasma_frequency_eV": 3.64, "resistivity_times_mean_free_path_along_best_axis_1e-16_ohm_m2": 17.1, "resistivity_times_mean_free_path_along_worst_axis_1e-16_ohm_m2": 120}, "ground_state": {"method": "r²SCAN", "program": "dft", "energy_above_hull_meV_per_atom": 101, "magnetic_order": "none"}, "notes_on_the_results": {"notes": ["The plasma frequency is 3.64 eV along b, 1.99 at 13° from a and 1.28 at 13° from the normal to the ab plane, with a root mean square of 2.50. On their own k-mesh, these sums have 0.26 states per eV and atom at the Fermi level.", "The resistivity times λ is 17.1 × 10⁻¹⁶ Ω m² along b, 51.6 at 12° from a and 120 at 12° from the normal to the ab plane, with a harmonic mean of 34.9."]}, "run_times": {"this_property": ["r²SCAN single point with band energies, 23 runs (10 atoms, 270 k-points): from 10 s (bands at 128 k-points) to 72 s (bands at 1,757 k-points) on 16 vCPUs, summing to 11 min.", "BoltzTraP2, band interpolation and Boltzmann transport, 4 runs (10 atoms, 3 bands): from 3 s (128 irreducible k-points) to 24 s (2,269 irreducible k-points) on 4 vCPUs (AMD EPYC), summing to 36 s.", "BoltzTraP2, band interpolation and Boltzmann transport, 2 runs (10 atoms, 3 bands): 2.4 min (6,697 irreducible k-points) and 16 min (15,806 irreducible k-points) on 32 vCPUs.", "Together these used 13 vCPU-hours."]}}